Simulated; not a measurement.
{"formula": "Na3Mn2USe6", "space_group": "C2/m", "property": "magnetic ground state among collinear orders", "method": {"name": "r²SCAN", "program": "dft", "known_error": "On compounds of Ce, Yb and the actinides in our tests, it told rightly whether a magnet has a net moment or is an antiferromagnet in 29 of 41, and gave moments to 30 of 43 that have no magnetic order. Its competing phases and elements may have used any of our builds. Put on one zero, their energies agreed within 0.13 meV per atom in nine of ten, but about one magnetic run in fifty ended in another state."}, "notes": ["The moments are spins alone, and a site's is that within a sphere whose radius is about 0.4 of its atom's shortest bond.", "The values with spin–orbit coupling rest on a further run, with no atom moved and the spins started along c. All the others leave it out. A small change in an actinide's spin doesn't show that the coupling matters little.", "A partly filled 5f shell has several states in r²SCAN, and a calculation can end in one that is up to 0.1 eV per atom above the lowest, with another gap and another ranking of the magnetic orders.", "The moments on uranium are the spins alone, without the orbital moment, which opposes the spin and is usually as large or larger. The real moments on uranium, and their order, may be quite different, or they may vanish.", "r²SCAN puts the filled 5f levels of uranium too high and the empty ones too low, so the real gap may be much wider than r²SCAN's."], "caution": "Some of these results are doubtful; see the notes after them.", "structure": {"cell": {"a": 6.849, "b": 11.861, "c": 7.284, "beta": 108.26}, "sites": [["Na", "2a", 0, 0, 0], ["Na", "4g", 0, 0.3341, 0], ["Mn", "4h", 0, 0.1668, 0.5], ["U", "2d", 0, 0.5, 0.5], ["Se", "4i", 0.2369, 0, 0.7213], ["Se", "8j", 0.2423, 0.3315, 0.7222]], "relaxed_in": "r²SCAN", "starting_structure": "a calculated one from the Alexandria database"}, "values": {"magnetic_order": "ferromagnetic", "kind_of_order_is_decided_in_this_method": false, "net_moment_μB_per_formula_unit": 11.0, "magnetisation_T": 0.46, "site_moments_μB": {"Mn": 4.42, "U": 1.54}, "with_spin_orbit": {"sizes_of_spin_moments_μB": {"Mn": 4.43, "U": 1.4}, "net_spin_moment_μB_per_formula_unit": 10.94}, "without_it_on_the_same_k_points": {"sizes_of_spin_moments_μB": {"Mn": 4.42, "U": 1.54}, "net_spin_moment_μB_per_formula_unit": 11.0}, "list_of_orders": [{"order": "parallel spins", "energy_meV_per_magnetic_atom": 0}, {"order": "spins opposed in none of the Mn–Mn pairs at 3.95 Å, all at 7.28 Å and all of the U–U pairs at 7.28 Å", "energy_meV_per_magnetic_atom": 0.4}, {"order": "spins opposed in all of the Mn–Mn pairs at 3.95 Å, half at 7.28 Å and all of the U–U pairs at 7.28 Å", "energy_meV_per_magnetic_atom": 2.3}, {"order": "Mn opposed to U (1.1 μB on U)", "energy_meV_per_magnetic_atom": 35}]}, "ground_state": {"method": "r²SCAN", "program": "dft", "energy_above_hull_meV_per_atom": 0}, "notes_on_the_results": {"notes": ["By their coarse meshes of k-points, the list's energies can be several meV off.", "The magnetic order is undecided, since the lowest states are too close to rank with confidence. One of them has opposed spins and no net moment, and the values are for another.", "This is the lowest state found from 20 collinear starts. The list's distances and energies, per Mn or U atom, are from rougher runs with fewer k-points, on the structure relaxed from parallel spins. With the full k-points, and relaxed only where that promised a gain, the best other state lies 0.5 meV per Mn or U atom higher. The gap depends on the order: in r²SCAN and on the same k-points, another state, with opposed spins and no net moment, has a gap that is 0.18 eV wider. In the rougher runs, an opposed order at +2.3 meV per Mn or U atom has a gap in r²SCAN that is 0.43 eV wider than parallel spins'. The list leaves out further states, from +2.7 up."]}}